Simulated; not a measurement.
{"formula": "Co2HfIn", "space_group": "P4/mmm", "property": "relaxed structure and formation energy", "method": {"name": "r²SCAN", "program": "dft", "known_error": "On magnetic metals in our tests, it missed measured formation enthalpies by 0.08 eV per atom and volumes by 2% on average. Its competing phases and elements may have used any of our builds. Put on one zero, their energies agreed within 0.13 meV per atom in nine of ten, but about one magnetic run in fifty ended in another state."}, "notes": ["A learned potential took the relaxation's first steps, and DFT finished it. No distortion of lower symmetry was looked for, except any that an order of spins or orbitals brings, so the crystal may be unstable against one.", "The values with spin–orbit coupling rest on a further run, with no atom moved and the spins started along c. All the others leave it out.", "The hull is built from a list of measured and predicted phases of these elements, in the same method. Most of those were relaxed by a learned potential and then loosely by DFT, which in a few left the potential's cell as it was.", "In our tests the cohesive energies of 22 transition metals missed by 0.4 eV per atom on average, and a compound carries its elements' errors in proportion.", "The states at the Fermi level are averaged over about 0.1 eV.", "r²SCAN puts the magnetic metals Cr, Fe and Co too low in energy beside many of their compounds, so one that has been made can seem unstable, most of all where that element is among its competing phases. In our tests, the formation energies of CoSb, Co₂P, Zr₂Co, HfCo₂, FeGe, FeSi and Cr₃Si lay about 0.1 to 0.2 eV per atom above measured ones, but those of Pt's alloys with Cr or Fe (CrPt₃, FePt, FePt₃ and Fe₃Pt) lay about as far below.", "r²SCAN can give a metal moments that are too large, or that the real one lacks, and can choose the wrong order."], "values": {"formation_energy_eV_per_atom": -0.21, "energy_above_hull_meV_per_atom": 92, "cohesive_energy_eV_per_atom": 4.76, "band_gap_eV": 0.0, "states_at_fermi_level_per_eV_per_atom": 0.45, "unenhanced_sommerfeld_coefficient_mJ_per_K2_per_mol_of_atoms": 1.07, "density_g_per_cm3": 10.89, "volume_Å3_per_atom": 15.67, "magnetic_order": "antiferromagnetic", "kind_of_order_is_decided_in_this_method": true, "net_moment_μB_per_formula_unit": 0.0, "formation_energy_with_spin_orbit_eV_per_atom": -0.215, "band_gap_with_spin_orbit_eV": 0.0, "states_at_fermi_level_with_spin_orbit_per_eV_per_atom": 0.47, "dimensions_of_bonding": 3, "is_polar": false, "nearest_neighbours_Å": {"Co–Hf": 2.68, "Co–In": 2.78}, "neighbours": {"Co": "4 Hf at 2.68 Å, 4 In at 2.78 Å and 5 Co (1 at 2.97 and 4 at 3.16 Å)", "Hf": "8 Co at 2.68 Å, 2 In at 3.14 Å and 4 Hf at 3.16 Å", "In": "8 Co at 2.78 Å, 2 Hf at 3.14 Å and 4 In at 3.16 Å"}, "lowest_mixture_of_other_formulas": [{"formula": "Hf6Co23", "space_group": "Fm-3m", "share_of_atoms": 0.51, "formation_energy_eV_per_atom": -0.211, "structure_is_from": "the Materials Project"}, {"formula": "Hf4Co2In5", "space_group": "P2/m", "share_of_atoms": 0.397, "formation_energy_eV_per_atom": -0.341, "structure_is_by_analogy": true}, {"formula": "CoIn3", "space_group": "P4_2/mnm", "share_of_atoms": 0.093, "formation_energy_eV_per_atom": -0.011, "structure_is_from": "the Materials Project"}], "energy_above_that_mixture_meV_per_atom": 34}, "structure": {"cell": {"a": 3.159, "c": 6.28}, "sites": [["Co", "2g", 0, 0, 0.2365], ["Hf", "1c", 0.5, 0.5, 0], ["In", "1d", 0.5, 0.5, 0.5]], "relaxed_in": "r²SCAN", "before_relaxation": {"source": "a calculated one from the Alexandria database", "space_group": "P4/mmm", "cell": {"a": 3.171, "c": 6.172}, "sites": [["Co", "2g", 0, 0, 0.2377], ["Hf", "1c", 0.5, 0.5, 0], ["In", "1d", 0.5, 0.5, 0.5]]}}, "notes_on_the_results": {"notes": ["The formation energy is relative to ferromagnetic fcc Co (lower in r²SCAN than its usual form), hcp Hf and tetragonal In.", "The crystal lies 92 meV per atom above another structure of this formula, one from the Materials Project in space group Fm-3m. That structure has a formation energy of −0.302 eV per atom and 15.3 Å³ per atom, and is listed with 4 atoms in its primitive cell. On its own mesh of k-points, that structure's gap is zero in r²SCAN."]}, "run_times": {"relaxation_and_ground_state": ["The learned potential PET-OMat, first guess at the structure, which DFT may not use (4 atoms): 8 s on 4 vCPUs (Intel Xeon).", "r²SCAN single point, 14 runs: from 9 s (4 atoms, 512 k-points, light settings) to 31 s (8 atoms, 256 k-points, spin-polarised, light settings) on 4 vCPUs (Intel Xeon), summing to 5.0 min.", "r²SCAN single point (8 atoms, 1,734 k-points, spin-polarised): 39 s on 16 vCPUs (Intel Xeon).", "r²SCAN relaxation, 2 runs (4 atoms, 576 k-points, spin-polarised): 25 s (5 steps) and 40 s (6 steps) on 4 vCPUs (Intel Xeon).", "r²SCAN relaxation, 4 runs (spin-polarised): from 8 s (8 atoms, 288 k-points, 6 steps) to 43 s (4 atoms, 3,468 k-points, 5 steps) on 16 vCPUs, summing to 74 s.", "r²SCAN single point with band energies (8 atoms, 1,734 k-points, bands at 198 k-points, spin-polarised): 51 s on 16 vCPUs (Intel Xeon).", "r²SCAN single point with density of states (8 atoms, 243 k-points, 1,944-point k-mesh for the density of states, spin-polarised): 10 s on 16 vCPUs (AMD EPYC).", "r²SCAN+SOC single point with density of states (8 atoms, 243 k-points, 1,944-point k-mesh for the density of states): 96 s on 16 vCPUs (Intel Xeon).", "Together these used 97 vCPU-minutes."]}}